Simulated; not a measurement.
{"formula": "KLu(SO4)2", "space_group": "R-3", "property": "electric field gradients and quadrupole couplings", "method": {"name": "r²SCAN", "program": "dft", "known_error": "In our tests on 74 crystals, 83 quadrupole couplings of various elements lay typically 10% from the measured ones, and within 25% four times in five, though small ones can be far off."}, "notes": ["The gradients are for atoms at rest. Vzz is the tensor's principal value of largest size. A coupling is the size of eQVzz/h, for the isotope's tabulated quadrupole moment Q (Stone, IAEA, INDC(NDS)-0833, 2021). A site's number counts its element's sites in the structure's order.", "Spin–orbit coupling is left out, which can move the gradients at and beside Lu. In our tests it moved some heavy elements' by next to nothing, and Bi's in Bi₂Se₃ by over half.", "The remaining notes are on the crystal's structure and ground state.", "The gap in r²SCAN is typically 20 to 30% too narrow, by our tests."], "values": {"sites": {"K": {"Vzz_1e21_V_per_m2": 1.57, "asymmetry": 0.0, "Vzz_axis": "along c", "isotope": "39K", "quadrupole_coupling_size_MHz": 2.29, "highest_NQR_line_MHz": 1.15}, "Lu": {"Vzz_1e21_V_per_m2": -4.27, "asymmetry": 0.0, "isotope": "175Lu", "quadrupole_coupling_size_MHz": 360, "highest_NQR_line_MHz": 77.2}, "S": {"Vzz_1e21_V_per_m2": -3.29, "asymmetry": 0.0, "isotope": "33S", "quadrupole_coupling_size_MHz": 5.53, "highest_NQR_line_MHz": 2.76}, "O1": {"Vzz_1e21_V_per_m2": 12.6, "asymmetry": 0.0, "isotope": "17O", "quadrupole_coupling_size_MHz": 7.78, "highest_NQR_line_MHz": 2.33}, "O2": {"Vzz_1e21_V_per_m2": 13.8, "asymmetry": 0.1, "isotope": "17O", "quadrupole_coupling_size_MHz": 8.54, "highest_NQR_line_MHz": 2.56}}}, "structure": {"cell": {"a": 5.059, "c": 23.001}, "sites": [["K", "3a", 0, 0, 0], ["Lu", "3b", 0, 0, 0.5], ["S", "6c", 0, 0, 0.2464], ["O", "6c", 0, 0, 0.3092], ["O", "18f", 0.0223, 0.2861, 0.2234]], "relaxed_in": "r²SCAN", "starting_structure": "a calculated one, made by putting other elements into a structure from the Materials Project or the Crystallography Open Database and relaxing it with the learned potential PET-OMat"}, "ground_state": {"method": "r²SCAN", "program": "dft", "energy_above_hull_meV_per_atom": 0, "magnetic_order": "none"}, "run_times": {"this_property": ["r²SCAN single point with electric field gradients (12 atoms, 256 k-points): 19 s on 4 vCPUs (Intel Xeon)."]}}